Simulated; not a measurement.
{"formula": "Cd2ZnAsI3", "space_group": "Pm", "property": "effective masses", "method": {"name": "r²SCAN+rVV10 without spin–orbit coupling or phonons, as the bare bands' conductivity masses, averaged over each edge's carriers at 300 K", "program": "The DFT code and BoltzTraP2 26.3.1", "known_error": "In our tests against HSE06 with spin–orbit coupling, r²SCAN's mean masses were 8% off for the electrons of 12 semiconductors and 13% off for the holes of nine, which were mostly too light."}, "notes": ["A carrier's mass is the harmonic mean over directions.", "The distance to the next band is the least at one k-point, among the states within 0.1 eV of the edge.", "Spin–orbit coupling on its heavy atoms can change the masses markedly.", "The remaining notes are on the crystal's structure and ground state.", "The gap in r²SCAN+rVV10 is typically 20 to 30% too narrow, by our tests."], "structure": {"cell": {"a": 7.144, "b": 4.454, "c": 7.758, "beta": 90.48}, "sites": [["Cd", "1a", 0, 0, 0], ["Cd", "1b", 0.0303, 0.5, 0.5796], ["Zn", "1a", 0.4702, 0, 0.7451], ["As", "1a", 0.1421, 0, 0.7009], ["I", "1a", 0.6106, 0, 0.0574], ["I", "1b", 0.1325, 0.5, 0.2112], ["I", "1b", 0.6151, 0.5, 0.5709]], "relaxed_in": "r²SCAN+rVV10", "starting_structure": "a calculated one, made by putting other elements into a structure from the Materials Project or the Crystallography Open Database and relaxing it with the learned potential PET-OMat"}, "values": {"electron_mass_mₑ": 0.18, "electron_masses_by_direction_mₑ": {"along b": 0.15, "along c": 0.18, "along a": 0.21}, "electron_density_of_states_mass_mₑ": 0.17, "effective_density_of_conduction_states_at_300_K_per_cm3": 1.8e+18, "conduction_bottom_at": "Γ", "distance_to_the_next_conduction_band_eV": 0.77, "hole_mass_mₑ": 0.41, "hole_masses_by_direction_mₑ": {"along b": 0.15, "at 5° from a": 2.0, "at 5° from the normal to the ab plane": 2.8}, "hole_density_of_states_mass_mₑ": 0.85, "effective_density_of_valence_states_at_300_K_per_cm3": 2e+19, "valence_top_at": "Γ", "distance_to_the_next_valence_band_eV": 0.31}, "ground_state": {"method": "r²SCAN+rVV10", "program": "dft", "energy_above_hull_meV_per_atom": 33, "magnetic_order": "none"}, "run_times": {"this_property": ["r²SCAN+rVV10 single point with band energies (7 atoms, 48 k-points, bands at 70 k-points): 33 s on 4 vCPUs (Intel Xeon).", "r²SCAN+rVV10 single point with band energies, 5 runs (7 atoms, 48 k-points): from 14 s (bands at 183 k-points) to 27 s (bands at 320 k-points) on 16 vCPUs (Intel Xeon), summing to 1.7 min.", "BoltzTraP2, band interpolation and Boltzmann transport (7 atoms, 3 bands, 641 irreducible k-points): 23 s on 4 vCPUs (AMD EPYC).", "Together these used 31 vCPU-minutes."]}}